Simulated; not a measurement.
{"formula": "NaLiCeF6", "space_group": "P-31c", "property": "band gap", "method": {"name": "HSE06, without phonons or spin–orbit coupling, but for the values that name the coupling", "program": "dft", "known_error": "In our three tests on gaps that end in an empty f level, HSE06 without spin–orbit coupling lay 0 to 1.1 eV above the measured optical gap."}, "notes": ["The change that spin–orbit coupling makes to the gap is from HSE06 made self-consistent with it."], "values": {"band_gap_eV": 5.33, "gap_type": "direct", "valence_top_at": "M", "conduction_bottom_at": "M", "least_direct_gap_eV": 5.33, "band_gap_with_spin_orbit_eV": 5.2, "least_direct_gap_with_spin_orbit_eV": 5.2}, "structure": {"cell": {"a": 5.513, "c": 9.482}, "sites": [["Na", "2b", 0, 0, 0], ["Li", "2c", "1/3", "2/3", 0.25], ["Ce", "2d", "2/3", "1/3", 0.25], ["F", "12i", 0.0185, 0.3589, 0.1346]], "relaxed_in": "r²SCAN", "starting_structure": "a calculated one from the Alexandria database"}, "ground_state": {"method": "r²SCAN", "program": "dft", "energy_above_hull_meV_per_atom": 62, "band_gap_eV": 3.37, "magnetic_order": "none"}, "notes_on_the_results": {"notes": ["The conduction bands are as low at Γ, to within 0.01 eV."]}, "run_times": {"this_property": ["HSE06 single point (18 atoms, 32 k-points): 33 s on 16 vCPUs (Intel Xeon).", "r²SCAN+SOC single point with band energies (18 atoms, 24 k-points, with a search for the band edges over many further k-points): 14 s on 16 vCPUs (Intel Xeon).", "HSE06+SOC single point with band energies (18 atoms, 32 k-points, bands at 1 k-point): 3.2 min on 32 vCPUs (Intel Xeon).", "Together these used 1.9 vCPU-hours."]}}